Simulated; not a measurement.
{"formula": "Ir2HfSi", "space_group": "Cmcm", "property": "Mössbauer parameters", "of": {"nucleus": "193Ir"}, "method": {"name": "r²SCAN", "program": "dft", "known_error": "These runs use's own PAW data, which differ from the ground state's."}, "notes": ["Spin–orbit coupling is left out, which can move the gradients at and beside Ir and Hf. In our tests it moved some heavy elements' by next to nothing, and Bi's in Bi₂Se₃ by over half.", "Where the asymmetry is near 1, the signs and Vzz's axis say little."], "structure": {"cell": {"a": 3.679, "b": 9.636, "c": 6.909}, "sites": [["Ir", "8f", 0, 0.1385, 0.0467], ["Hf", "4c", 0, 0.4437, 0.25], ["Si", "4c", 0, 0.7262, 0.25]], "relaxed_in": "r²SCAN", "starting_structure": "a calculated one from the Open Quantum Materials Database"}, "values": {"sites": {"Ir": {"isomer_shift_mm_per_s": 0.23, "quadrupole_splitting_mm_per_s": 2.73, "Vzz_1e21_V_per_m2": 16.1, "asymmetry": 0.81, "Vzz_axis": "along a"}}}, "ground_state": {"method": "r²SCAN", "program": "dft", "energy_above_hull_meV_per_atom": 23, "magnetic_order": "none"}, "notes_on_the_results": {"notes": ["The parameters are for atoms at rest. Velocities are for the γ ray of 73 keV. The splitting has the sign of eQVzz, for the ground level's tabulated quadrupole moment Q of +751 mb (Stone, IAEA, INDC(NDS)-0833, 2021).", "By Löwdin's projections in the DFT code, Ir's d orbitals hold 8.04 electrons, and dxy + dx²−y² − (dxz + dyz)/2 − dz² is −0.09, with z along the axis of Vzz. These counts move charge from anions to cations, so they compare only between sites with like neighbours, and to about 0.03 electron. A positive imbalance makes Vzz more positive, but uneven p orbitals, which aren't counted, often outweigh it.", "The isomer shift is against Ir metal, from the density at the nucleus by a straight line that is fitted to the measured shifts of 7 sites. So few sites make the known error itself unsure, and five of them are complex ions, which we calculated in salts of our own choice."]}, "run_times": {"this_property": ["r²SCAN single point with electric field gradients (8 atoms, 3,402 k-points): 3.4 min on 4 vCPUs (Intel Xeon).", "r²SCAN single point with electric field gradients on a coarser k-mesh as a check (8 atoms, 1,728 k-points): 77 s on 4 vCPUs (Intel Xeon).", "r²SCAN single point (8 atoms, 750 k-points): 38 s on 4 vCPUs (AMD EPYC).", "Together these used 21 vCPU-minutes."]}}